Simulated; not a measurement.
{"material": "amorphous SiO₂/largely crystalline HfO₂ with an oxide layer of 75% V and 25% Tc", "family": "dipole layers between amorphous silica and largely crystalline hafnia", "design": {"dopant": "Tc", "codopant": "V", "share": 75}, "added_cations_1e14_per_cm2": {"Tc": 1.81, "V": 5.44}, "method": "Learned potentials made this structure. NEP89 quenched the two films, and PET-MAD relaxed them, and then, with every mass set to 25 u, melted the middle of the stack at 5000 K, held it at 3200 K for 4.5 ps, cooled it to 1400 K in 9 ps and then to 100 K, and relaxed it. r²SCAN at 500 eV (PAW, Γ point, dipole correction) then relaxed it for up to 12 steps, towards 0.12 eV/Å. Atoms tagged 0 stayed where the potentials put them, and those tagged 2 moved as one body. The undoped stacks' and crystalline oxides' values were calculated beforehand in the DFT code, with the same PAW files. A threshold shift is the vacuum step of a blank, which is the same stack with a layer of HfO₂, less this stack's. In trials with Tc alone, no chain of bonds joined the silica to the hafnia in 8 of 11 cells. The shift of such a cell is that of two separate faces with the oxide between them, and not of a bonded gate stack.", "check_against_measurements": "This method missed its check: for six elements, differences between mean shifts were 0.32 V off, where 0.25 was allowed and predicting no change gives 0.44. That supports a large change's direction, and not its size. The other quantities are unchecked. No measured shift was compared for Tc. No measured shift was compared for V.", "limits": "There is no silicon channel, gate metal or fixed charge, and the layer was put at the interface by hand. The potentials have no explicit long-range electrostatics. PET-MAD's energies favour large dipoles more than r²SCAN's do, so it probably exaggerates differences between layers. The slab's free faces can set its gap. The melt's height is fixed by an assumed volume for each oxide, which the added thickness mostly repeats.", "note": "This is one small glass. Its step scatters from glass to glass by 0.6 to 1.2 V, depending on the layer, so only the mean of many is a prediction. A state's shares are as the DFT code divides it among the atoms, and another division would give other shares.", "zero_of_the_shifts": "The blank only adds HfO₂ to HfO₂, which should shift nothing, yet its vacuum step lies 0.26 ± 0.05 V from that of the stack with no layer, for an unknown cause. So the zero of these shifts is unsure by about that much, and those from the blank were mostly more negative than the measured ones. This layer's mean shift is negative from the blank and positive from the stack with no layer, so the calculation doesn't show which way it moves a threshold.", "r2SCAN": {"vacuum_step_hafnia_less_silica_eV": -2.413, "slab_gap_eV": 1.339, "highest_filled_state_shares": {"O": 0.95, "Si": 0.04, "Hf": 0.0, "V": 0.01, "Tc": 0.0}, "lowest_empty_state_shares": {"O": 0.22, "Si": 0.0, "Hf": 0.03, "V": 0.75, "Tc": 0.0}, "threshold_shift_V": 0.829, "largest_force_left_eV_per_angstrom": 0.091, "dopants": {"Tc": {"effective_coordination_number": 3.91, "oxygen_bond_angstrom": 1.712, "share_of_its_oxygens_on_Si": 0.0, "share_of_its_oxygens_on_Hf": 0.38}, "V": {"effective_coordination_number": 4.05, "oxygen_bond_angstrom": 1.736, "share_of_its_oxygens_on_Si": 0.33, "share_of_its_oxygens_on_Hf": 0.52}}, "Si_O_Si_bridges": 43, "oxygens_on_one_Si": 10, "O_O_bonds": 0}, "structure_from_the_learned_potentials": {"cell_angstrom": [10.5, 10.5, 31.0], "elements": "O O Si O O O O Si O O O Si O O O Si O Si Si O O O O O O O Si O Si Si O O O Si O O Si O Si O Si O O O O Si O O Si O Si O O O O Si O O Si O O Si Si O O Si Si O Si Si O O O Hf O Hf O Hf Hf Hf Hf Hf O O O O O Hf O O O O O O O Hf O Hf O Hf O Hf O O Hf O Hf O Hf O O O Hf O O O O Hf O O O O O Hf O Hf Hf O O O Hf O Hf O O O O Hf O Hf O O O O O O O V O V O O Tc O O O O O V O O O O V V Tc O O O O O O V O", "tags": "011101100111100111110100110110010101000001100110000011000111101100001101111222121222221211121211222122211122121111222122121211211211111122222121111111111111111111111111111111", "positions_angstrom": [[8.967, 6.445, 8.428], [0.53, 2.203, 12.281], [1.924, 2.58, 11.655], [5.175, 6.531, 10.123], [9.405, 0.626, 8.314], [8.773, 6.117, 12.683], [9.37, 4.722, 10.541], [9.169, 3.607, 6.559], [5.308, 5.463, 5.6], [2.103, 1.1, 14.795], [8.7, 8.745, 12.704], [7.953, 7.422, 12.187], [4.596, 5.139, 12.33], [7.286, 8.563, 8.192], [1.901, 3.538, 7.841], [9.795, 2.301, 13.295], [8.317, 0.074, 10.824], [2.048, 4.402, 9.19], [9.526, 10.342, 9.726], [2.862, 9.404, 9.91], [4.008, 9.13, 7.68], [3.626, 4.709, 9.334], [6.119, 5.39, 8.033], [0.86, 5.498, 9.101], [6.816, 10.284, 13.223], [5.355, 1.944, 13.521], [3.455, 10.267, 8.676], [6.924, 4.823, 11.382], [2.665, 10.173, 14.305], [6.698, 5.622, 6.481], [3.082, 10.198, 5.519], [0.4, 0.131, 10.521], [2.336, 0.606, 7.852], [8.229, 10.282, 12.455], [7.866, 4.524, 6.134], [10.358, 2.577, 14.776], [9.377, 0.523, 6.687], [7.292, 7.122, 6.125], [1.704, 3.716, 6.238], [3.676, 7.601, 5.385], [1.979, 0.696, 6.257], [2.066, 9.895, 12.827], [6.355, 7.16, 12.474], [3.804, 6.419, 7.565], [4.608, 0.813, 9.199], [1.245, 2.254, 15.557], [4.89, 0.137, 11.658], [8.884, 2.026, 6.235], [8.414, 7.812, 9.102], [9.402, 3.874, 8.144], [4.685, 5.792, 8.756], [0.396, 0.261, 6.11], [1.65, 3.665, 10.543], [4.893, 2.783, 11.197], [2.661, 4.949, 5.675], [9.754, 5.168, 9.049], [0.123, 4.007, 5.877], [8.775, 3.459, 12.803], [5.333, 0.368, 13.196], [3.245, 6.329, 15.357], [7.883, 7.463, 10.561], [7.172, 8.71, 6.558], [8.472, 4.738, 11.868], [2.738, 1.372, 10.968], [8.358, 9.813, 6.189], [4.127, 9.036, 6.064], [3.829, 6.07, 5.982], [2.122, 2.226, 5.681], [5.747, 5.955, 11.542], [4.375, 1.344, 10.723], [5.762, 9.239, 5.892], [9.654, 8.806, 9.242], [9.147, 1.944, 19.893], [7.514, 3.168, 20.25], [5.177, 7.531, 20.091], [3.86, 9.474, 24.08], [0.359, 5.593, 25.56], [2.107, 1.638, 25.184], [3.877, 3.331, 19.912], [7.356, 4.23, 24.09], [5.578, 5.986, 21.544], [2.109, 6.89, 25.188], [9.098, 5.641, 23.609], [7.36, 8.038, 25.615], [9.096, 0.39, 23.597], [0.358, 8.036, 25.611], [1.916, 1.857, 19.63], [0.358, 4.227, 24.086], [5.688, 2.287, 19.991], [3.796, 7.195, 22.018], [0.842, 1.648, 17.023], [5.611, 8.36, 23.8], [7.435, 1.736, 21.737], [2.107, 5.64, 23.605], [7.424, 7.062, 21.382], [0.565, 8.624, 20.118], [7.356, 2.785, 25.613], [7.358, 9.476, 24.08], [9.105, 3.114, 23.797], [9.098, 5.937, 21.56], [9.107, 8.36, 23.796], [0.357, 9.475, 24.082], [7.353, 0.343, 25.555], [0.406, 4.508, 21.997], [7.086, 8.648, 19.97], [0.452, 9.752, 21.87], [9.104, 1.64, 25.183], [5.606, 3.114, 23.799], [2.135, 0.69, 21.516], [5.61, 5.642, 23.607], [5.395, 4.927, 19.801], [0.387, 1.777, 21.719], [0.322, 3.244, 20.31], [7.263, 9.762, 21.876], [3.86, 0.34, 25.553], [2.11, 3.111, 23.794], [0.358, 2.784, 25.606], [9.089, 0.497, 21.44], [5.605, 0.391, 23.595], [3.859, 8.035, 25.611], [7.204, 4.527, 21.893], [2.108, 8.361, 23.796], [5.449, 9.899, 20.01], [5.61, 6.889, 25.193], [7.335, 8.342, 15.466], [3.761, 4.532, 16.212], [5.606, 1.636, 25.183], [2.384, 7.366, 20.056], [3.899, 9.742, 22.012], [0.35, 0.343, 25.553], [5.609, 0.757, 21.456], [9.772, 8.106, 16.744], [2.096, 5.85, 21.511], [10.007, 6.833, 19.108], [3.05, 0.201, 17.561], [2.061, 4.434, 20.092], [7.355, 5.594, 25.571], [9.107, 6.891, 25.192], [3.855, 2.783, 25.613], [3.858, 4.227, 24.087], [2.105, 0.388, 23.6], [0.296, 7.028, 21.533], [3.858, 5.593, 25.562], [3.923, 4.619, 21.861], [7.254, 6.785, 18.746], [5.398, 5.644, 16.994], [3.774, 1.827, 21.513], [3.783, 8.423, 20.696], [2.192, 8.98, 15.302], [1.616, 9.504, 11.165], [0.999, 8.065, 11.242], [1.297, 6.4, 17.002], [8.366, 9.096, 16.557], [0.149, 4.237, 18.202], [9.034, 5.628, 16.602], [7.317, 4.001, 18.294], [0.871, 6.814, 14.22], [2.079, 3.604, 15.731], [4.533, 3.472, 12.967], [0.588, 9.8, 18.457], [8.843, 0.076, 15.928], [2.842, 3.156, 12.896], [9.082, 9.319, 20.209], [6.378, 5.409, 18.32], [1.829, 7.252, 15.386], [10.279, 5.83, 17.685], [3.835, 3.567, 17.982], [7.467, 9.382, 18.079], [9.148, 4.495, 20.227], [2.432, 9.726, 20.136], [4.288, 10.15, 14.204], [4.748, 3.968, 14.627], [1.671, 0.637, 18.189], [9.124, 0.849, 13.23]]}, "structure_after_r2SCAN": {"cell_angstrom": [10.5, 10.5, 31.0], "elements": "O O Si O O O O Si O O O Si O O O Si O Si Si O O O O O O O Si O Si Si O O O Si O O Si O Si O Si O O O O Si O O Si O Si O O O O Si O O Si O O Si Si O O Si Si O Si Si O O O Hf O Hf O Hf Hf Hf Hf Hf O O O O O Hf O O O O O O O Hf O Hf O Hf O Hf O O Hf O Hf O Hf O O O Hf O O O O Hf O O O O O Hf O Hf Hf O O O Hf O Hf O O O O Hf O Hf O O O O O O O V O V O O Tc O O O O O V O O O O V V Tc O O O O O O V O", "tags": "011101100111100111110100110110010101000001100110000011000111101100001101111222121222221211121211222122211122121111222122121211211211111122222121111111111111111111111111111111", "positions_angstrom": [[8.967, 6.445, 8.428], [0.532, 2.241, 12.305], [1.931, 2.599, 11.67], [5.15, 6.533, 10.137], [9.405, 0.626, 8.314], [8.742, 6.094, 12.689], [9.346, 4.733, 10.537], [9.169, 3.607, 6.559], [5.308, 5.463, 5.6], [1.955, 1.151, 14.986], [8.666, 8.732, 12.744], [7.946, 7.413, 12.184], [4.587, 5.189, 12.413], [7.286, 8.563, 8.192], [1.901, 3.538, 7.841], [9.767, 2.305, 13.28], [8.328, 0.071, 10.844], [2.05, 4.404, 9.192], [9.528, 10.348, 9.728], [2.867, 9.429, 9.934], [4.008, 9.13, 7.68], [3.63, 4.705, 9.318], [6.119, 5.39, 8.033], [0.86, 5.498, 9.101], [6.818, 10.331, 13.229], [5.668, 2.17, 13.409], [3.455, 10.267, 8.676], [6.883, 4.824, 11.39], [2.702, 10.374, 14.356], [6.698, 5.622, 6.481], [3.082, 10.198, 5.519], [0.404, 0.172, 10.513], [2.336, 0.606, 7.852], [8.239, 10.278, 12.472], [7.866, 4.524, 6.134], [10.262, 2.66, 14.771], [9.377, 0.523, 6.687], [7.292, 7.122, 6.125], [1.704, 3.716, 6.238], [3.676, 7.601, 5.385], [1.979, 0.696, 6.257], [2.127, 10.078, 12.88], [6.349, 7.173, 12.476], [3.804, 6.419, 7.565], [4.608, 0.813, 9.199], [1.091, 2.353, 15.64], [4.878, 0.28, 11.714], [8.884, 2.026, 6.235], [8.414, 7.812, 9.102], [9.402, 3.874, 8.144], [4.685, 5.792, 8.756], [0.396, 0.261, 6.11], [1.68, 3.716, 10.585], [4.774, 2.868, 11.174], [2.661, 4.949, 5.675], [9.754, 5.168, 9.049], [0.123, 4.007, 5.877], [8.717, 3.413, 12.745], [5.41, 0.581, 13.206], [3.03, 6.324, 15.626], [7.887, 7.46, 10.564], [7.172, 8.71, 6.558], [8.439, 4.726, 11.852], [2.692, 1.386, 10.918], [8.358, 9.813, 6.189], [4.127, 9.036, 6.064], [3.829, 6.07, 5.982], [2.122, 2.226, 5.681], [5.726, 5.972, 11.554], [4.333, 1.403, 10.696], [5.762, 9.239, 5.892], [9.656, 8.806, 9.27], [8.804, 2.317, 20.168], [7.186, 3.535, 20.534], [4.816, 7.875, 20.375], [3.497, 9.904, 24.358], [-0.004, 6.023, 25.837], [1.744, 2.068, 25.461], [3.55, 3.695, 20.122], [6.993, 4.66, 24.368], [5.213, 6.361, 21.798], [1.746, 7.32, 25.466], [8.736, 6.07, 23.886], [6.998, 8.468, 25.892], [8.733, 0.819, 23.874], [-0.005, 8.466, 25.888], [1.488, 2.196, 19.844], [-0.005, 4.657, 24.363], [5.361, 2.645, 20.276], [3.459, 7.63, 22.318], [0.571, 1.875, 17.126], [5.248, 8.79, 24.077], [7.088, 2.12, 22.026], [1.744, 6.069, 23.882], [7.077, 7.439, 21.658], [0.201, 9.008, 20.361], [6.993, 3.215, 25.89], [6.995, 9.906, 24.358], [8.742, 3.544, 24.074], [8.738, 6.299, 21.828], [8.744, 8.79, 24.074], [-0.006, 9.905, 24.359], [6.99, 0.773, 25.832], [0.052, 4.916, 22.265], [6.696, 9.007, 20.253], [0.08, 10.165, 22.136], [8.741, 2.069, 25.46], [5.243, 3.543, 24.076], [1.757, 1.09, 21.776], [5.246, 6.072, 23.884], [5.006, 5.301, 20.038], [0.034, 2.208, 22.0], [-0.014, 3.63, 20.562], [6.882, 10.163, 22.131], [3.497, 0.77, 25.831], [1.747, 3.54, 24.071], [-0.005, 3.213, 25.883], [8.733, 0.878, 21.702], [5.242, 0.82, 23.872], [3.496, 8.464, 25.888], [6.864, 4.916, 22.158], [1.745, 8.79, 24.074], [4.959, 10.206, 20.373], [5.247, 7.319, 25.47], [6.478, 8.642, 15.882], [3.65, 4.548, 16.311], [5.243, 2.066, 25.461], [2.05, 7.751, 20.351], [3.498, 10.172, 22.314], [-0.013, 0.772, 25.83], [5.236, 1.158, 21.739], [9.044, 8.639, 16.912], [1.746, 6.241, 21.77], [9.714, 7.347, 19.216], [2.748, 0.51, 17.861], [1.738, 4.789, 20.372], [6.992, 6.023, 25.848], [8.744, 7.32, 25.47], [3.492, 3.212, 25.89], [3.495, 4.656, 24.364], [1.742, 0.817, 23.878], [-0.091, 7.404, 21.737], [3.495, 6.022, 25.84], [3.568, 5.043, 22.16], [6.856, 7.142, 19.02], [5.178, 5.834, 17.144], [3.398, 2.227, 21.739], [3.451, 8.85, 20.995], [2.393, 9.094, 15.33], [1.655, 9.624, 11.211], [1.017, 8.2, 11.348], [0.708, 7.01, 16.819], [7.586, 9.526, 16.78], [-0.075, 4.831, 18.346], [8.501, 6.039, 16.93], [6.981, 4.325, 18.604], [1.022, 7.092, 14.029], [1.958, 3.678, 15.837], [4.547, 3.517, 12.994], [0.263, 10.126, 18.683], [7.885, 0.488, 16.013], [2.871, 3.055, 12.949], [8.71, 9.703, 20.477], [6.04, 5.727, 18.553], [1.792, 7.448, 15.348], [9.896, 6.353, 17.781], [3.568, 3.789, 18.204], [6.908, 9.855, 18.416], [8.83, 4.888, 20.452], [2.071, 10.106, 20.418], [4.313, 10.574, 14.288], [4.591, 3.927, 14.714], [1.338, 0.964, 18.402], [9.175, 0.812, 13.255]]}, "run_times": ["melt and quench of 2 cells with the learned potential PET-MAD, 64 runs (174 atoms): 2,580 to 5,944 s each on 4 vCPUs (AMD EPYC, Intel Xeon).", "r²SCAN relaxation, 127 runs (174 atoms): 127 to 1,290 s each on 16 vCPUs (AMD EPYC, Intel Xeon).", "HSE06 single point, 4 runs (174 atoms): 1,443 to 2,003 s each on 16 vCPUs (Intel Xeon)."]}